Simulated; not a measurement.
{"formula": "BaIn2O4", "space_group": "P2_1/c", "property": "pair of antisites", "of": {"defect": "Ba and In on each other's sites", "charge": 0}, "method": {"name": "r²SCAN supercell, relaxed in a fixed cell", "program": "dft", "known_error": "It wasn't checked against measurement; in seven tests a larger cell changed it by up to 0.34 eV, and may change it by more where the two atoms aren't neighbours or leave their sites."}, "notes": ["Two nearby atoms of unlike elements, from among Ba and In, were exchanged in a supercell of 112 atoms that repeats every 11.7 Å, and all atoms were relaxed in the fixed cell.", "Only the neutral defect was calculated, though in a crystal with a gap a charged one may cost less.", "An element's sites are numbered in the order in which the structure lists them.", "The remaining notes are on the crystal's structure and ground state.", "The gap of an oxide of Zn, Cd, In or tetravalent Sn in r²SCAN is often half the real one."], "caution": "The crystal's structure or ground state is in some doubt; see the notes after the results.", "structure": {"cell": {"a": 10.424, "b": 5.847, "c": 14.478, "beta": 110.06}, "sites": [["Ba", "4e", 0.0799, 0.2438, 0.4384], ["Ba", "4e", 0.2461, 0.7436, 0.3092], ["In", "4e", 0.0821, 0.2433, 0.1864], ["In", "4e", 0.2729, 0.7496, 0.5701], ["In", "4e", 0.3784, 0.2457, 0.6929], ["In", "4e", 0.4445, 0.2462, 0.4462], ["O", "4e", 0.0089, 0.0175, 0.2677], ["O", "4e", 0.0914, 0.6948, 0.4463], ["O", "4e", 0.1881, 0.0419, 0.6149], ["O", "4e", 0.2155, 0.5069, 0.6543], ["O", "4e", 0.2833, 0.2025, 0.8168], ["O", "4e", 0.367, 0.5755, 0.9803], ["O", "4e", 0.419, 0.0523, 0.065], ["O", "4e", 0.4614, 0.5958, 0.1917]], "relaxed_in": "r²SCAN", "starting_structure": "a calculated one from the Materials Project"}, "values": {"energy_to_exchange_two_nearby_atoms_eV": 0.89}, "ground_state": {"method": "r²SCAN", "program": "dft", "energy_above_hull_meV_per_atom": 20, "magnetic_order": "none"}, "notes_on_the_results": {"notes": ["The cheapest pair is Ba2–In3 (3.92 Å), whose exchange takes 0.89 eV.", "The mean distance to the atoms that were nearest to each site goes from 2.70 to 2.25 Å with In on Ba2's site (5 O) and from 2.24 to 2.70 Å with Ba on In3's site (6 O, which end at 2.47 to 3.08 Å). The distances that shorten by 0.4 Å or more, to under 3.6 Å, are 1 In–O from 2.63 to 2.20 Å, 1 In–In from 3.44 to 3.04 Å, 2 In–O from 2.83 to 2.26 Å, 1 In–O from 2.97 to 2.33 Å, 1 Ba–O from 3.92 to 3.30 Å, 2 Ba–O from 4.31 to 3.57 Å and 9 more, which may include new bonds. One O atom moves by 0.7 Å.", "The crystal's gap in r²SCAN is 1.86 eV, and the swap leaves no level deep in it, and no free electrons or holes.", "A learned potential (PET-OMat) gave DFT its first guesses, and found no other low minimum by pushing the atoms around this pair, leaving aside any in which it goes back. Also relaxed: Ba2–In3 (3.90 Å), 0.38 eV higher; Ba2–In3 (3.81 Å), 0.39 eV higher; Ba2–In4 (3.72 Å), 0.89 eV higher; Ba2–In4 (3.75 Å), 1.10 eV higher; Ba1–In3 (3.92 Å), 1.12 eV higher. Further pairs were relaxed only with that potential, which puts Ba2–In4 (3.89 Å), Ba1–In4 (3.76 Å), Ba2–In2 (3.57 Å) and 9 more higher, though it can misrank them.", "The remaining notes are on the crystal's structure and ground state.", "The crystal lies 20 meV per atom above another structure of this formula, one from OQMD in space group P2_1/m."]}, "run_times": {"this_property": ["The learned potential PET-OMat, relaxations of a supercell with an antisite pair (112 atoms, 18 defect positions): 88 s on 16 vCPUs (Intel Xeon).", "r²SCAN relaxation in a fixed cell, 7 runs (112 atoms, 4 k-points): from 47 s (5 steps) to 2.4 min (6 steps) on 16 vCPUs, summing to 8.3 min.", "r²SCAN single point, 14 runs: from 25 s (56 atoms, 30 k-points) to 1.7 min (112 atoms, 15 k-points) on 16 vCPUs (AMD EPYC), summing to 14 min.", "r²SCAN single point (56 atoms, 8 k-points): 46 s on 4 vCPUs (AMD EPYC).", "Together these used 6.4 vCPU-hours.", "Its runs, timed or not, include those on the perfect crystal."]}}